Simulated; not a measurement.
{"formula": "LaAsSe3", "space_group": "Pnma", "property": "refractive index and optical absorption", "method": {"name": "r²SCAN by independent particles, moved to HSE06's gap, without excitons, local fields, phonons or spin–orbit coupling", "program": "dft", "known_error": "In our tests on 54 crystals with direct gaps over 1.2 eV, it missed the refractive index measured below the gap by 3% on average, while Abbe numbers were about a quarter too high, and absorption near the edge was often only half the measured."}, "notes": ["r²SCAN misplaces the f levels of La, so the transitions from or to them are unreliable.", "Coordinates of k are in the reciprocal axes of the conventional cell."], "caution": "The crystal's structure or ground state is in some doubt; see the notes after the results.", "values": {"refractive_index_at_long_wavelengths": 4.02, "electronic_permittivity": 16.2, "refractive_index_at_589_nm": 5.41, "refractive_index_at_589_nm_by_polarisation": {"along a": 5.39, "along b": 5.76, "along c": 5.11}, "birefringence_at_long_wavelengths": 0.493, "birefringence_at_589_nm": 0.65, "abbe_number": null, "onset_of_direct_absorption_at_1_per_μm_eV": 1.19, "onset_above_band_gap_eV": 0.48, "onset_of_direct_absorption_at_10_per_μm_eV": 1.61, "direct_absorption_at_589_nm_per_μm": 29, "efficiency_of_an_ideal_solar_cell_0.5_μm_thick_by_direct_absorption_percent": 16.4}, "structure": {"cell": {"a": 8.35, "b": 4.171, "c": 14.106}, "sites": [["La", "4c", 0.0956, 0.25, 0.165], ["As", "4c", 0.3455, 0.25, 0.9348], ["Se", "4c", 0.1869, 0.25, 0.7853], ["Se", "4c", 0.3453, 0.25, 0.5043], ["Se", "4c", 0.48, 0.25, 0.1258]], "relaxed_in": "r²SCAN", "starting_structure": "a calculated one from the Alexandria database"}, "ground_state": {"method": "r²SCAN", "program": "dft", "energy_above_hull_meV_per_atom": 78, "magnetic_order": "none"}, "notes_on_the_results": {"notes": ["Every transition is moved up by 0.26 eV, which makes the least direct gap 1.02 eV, as in HSE06. The band gap in HSE06 is 0.72 eV, and without phonons nothing is absorbed between the two.", "The transition across r²SCAN's least direct gap, at a point near k = (0.3, 0, 0), is weak: its Kane energy 2|p|²/m is 0.29 eV, as a mean over polarisations (0.00 along a, 0.00 along b and 0.88 along c). The first transition at that point whose mean Kane energy is 1 eV or more lies 1.08 eV higher.", "Some polarisation reaches 1 per μm at 1.10 eV, and at 1.40 eV all of them do, a spread of 0.30 eV. By axis, it is first reached at 1.18 eV along a, 1.40 eV along b and 1.10 eV along c.", "Up to 8 eV, the mean ε₂, smoothed by 0.1 eV, has peaks of 23 at 2.3 eV and 17 at 3.7 eV.", "Light of 589 nm lies above the direct gap, so the index there is the real part of a complex one, which we haven't tested and which can change fast with the wavelength. The mean index doesn't rise from 656 nm to 486, where it is 4.71 and 4.28, so it has no Abbe number.", "Sunlight (AM1.5G) offers 59.8 mA/cm² above the band gap of 0.72 eV, of which a film 500 nm thick on a mirror, with no reflection at its front, absorbs 41.5 by direct transitions. With only the radiative loss of a perfect absorber with that gap, a film's efficiency would be 16.4%. With so indirect a gap a real film also absorbs with a phonon's help, as silicon does, and could be far more efficient.", "The onsets share the error of HSE06's gap. In our tests on 27 semiconductors to which it gave under 1 eV, HSE06 missed the measured gap by 0.2 eV on average.", "The remaining notes are on the crystal's structure and ground state.", "In r²SCAN, a gap as narrow as this crystal's is often half the real one, or less."]}, "run_times": {"this_property": ["HSE06 single point with band energies (20 atoms, 32 k-points, bands at 7 k-points): 56 s on 32 vCPUs (AMD EPYC).", "r²SCAN single point with independent-particle optics (20 atoms, 72 k-points, 286 bands, k·p interpolation between the k-points): 3.9 min on 4 vCPUs (AMD EPYC).", "r²SCAN single point with independent-particle optics (20 atoms, 72 k-points, 1 k-point for the optics, 78 empty bands): 70 s on 4 vCPUs (AMD EPYC).", "Together these used 50 vCPU-minutes."]}}